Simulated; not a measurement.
{"formula": "Ca2ZnP2", "space_group": "Cmc2_1", "property": "relaxed structure and formation energy", "method": {"name": "r²SCAN", "program": "dft", "known_error": "On compounds other than oxides and halides in our tests, it missed measured formation enthalpies by 0.06 eV per atom and volumes by 1.6% on average. Its competing phases and elements may have used any of our builds. Put on one zero, their energies agreed within 0.13 meV per atom in nine of ten, but about one magnetic run in fifty ended in another state."}, "notes": ["A learned potential took the relaxation's first steps, and DFT finished it. No distortion of lower symmetry was looked for, except any that an order of spins or orbitals brings, so the crystal may be unstable against one.", "The hull is built from a list of measured and predicted phases of these elements, in the same method. Most of those were relaxed by a learned potential and then loosely by DFT, which in a few left the potential's cell as it was.", "A label such as Ca1 counts that element's sites, in the structure's order.", "The formation energy is relative to fcc Ca, hcp Zn and black P (measured enthalpies usually start from red P or else from white P, which lies higher).", "The gap in r²SCAN is typically 20 to 30% too narrow, by our tests."], "structure": {"cell": {"a": 4.064, "b": 15.467, "c": 6.993}, "sites": [["Ca", "4a", 0, 0.0326, 0], ["Ca", "4a", 0, 0.2041, 0.333], ["Zn", "4a", 0, 0.4054, 0.1513], ["P", "4a", 0, 0.1695, 0.7367], ["P", "4a", 0, 0.4379, 0.7944]], "relaxed_in": "r²SCAN", "before_relaxation": {"source": "a calculated one, made by putting other elements into a structure from the Materials Project or the Crystallography Open Database and relaxing it with the learned potential PET-OMat", "space_group": "Cmc2_1", "cell": {"a": 4.083, "b": 15.518, "c": 6.998}, "sites": [["Ca", "4a", 0, 0.0322, 0], ["Ca", "4a", 0, 0.2036, 0.3341], ["Zn", "4a", 0, 0.405, 0.1527], ["P", "4a", 0, 0.1706, 0.7387], ["P", "4a", 0, 0.4374, 0.7941]]}}, "values": {"formation_energy_eV_per_atom": -1.159, "energy_above_hull_meV_per_atom": 0, "cohesive_energy_eV_per_atom": 3.64, "band_gap_eV": 1.3, "gap_is_direct": false, "least_direct_gap_eV": 1.59, "density_g_per_cm3": 3.14, "volume_Å3_per_atom": 21.97, "magnetic_order": "none", "dimensions_of_bonding": 3, "is_polar": true, "nearest_neighbours_Å": {"Zn–P": 2.41, "Ca–P": 2.81}, "neighbours": {"Ca1": "5 P (1 at 2.81, 2 at 2.89 and 2 at 2.93 Å) and 2 Zn at 3.02 Å [1 more P at 3.54 Å]", "Ca2": "5 P (1 at 2.87, 2 at 2.90 and 2 at 3.00 Å) [CaP₅ square pyramid]", "Zn": "4 P (2 at 2.41, 1 at 2.55 and 1 at 2.62 Å) and 2 Ca at 3.02 Å [ZnP₄ tetrahedron, angles 101 to 115°]", "P1": "2 Zn at 2.41 Å (115° apart) and 4 Ca (1 at 2.81, 1 at 2.87 and 2 at 2.90 Å)", "P2": "2 Zn at 2.55 and 2.62 Å (124° apart) and 6 Ca (2 at 2.89, 2 at 2.93 and 2 at 3.00 Å)"}, "shortest_distances_of_other_pairs_Å": {"Ca–Ca": 3.53}, "lowest_mixture_of_other_formulas": [{"formula": "Ca4P3", "space_group": "Pbam", "share_of_atoms": 0.552, "formation_energy_eV_per_atom": -1.341, "structure_is_by_analogy": true}, {"formula": "CaZn2P2", "space_group": "P-3m1", "share_of_atoms": 0.409, "formation_energy_eV_per_atom": -0.847, "structure_is_from": "the Materials Project"}, {"formula": "Ca4Zn51", "space_group": "R-3", "share_of_atoms": 0.039, "formation_energy_eV_per_atom": -0.196, "structure_is_from": "the Materials Project"}], "energy_above_that_mixture_meV_per_atom": -65}, "notes_on_the_results": {"notes": ["Through its 5 P, Ca1 shares edges with 6 Ca and 4 Zn, and corners with 11 Ca (Ca–P–Ca 111 to 143°) and 2 Zn. Through its 5 P, Ca2 shares edges with 4 Ca and 3 Zn, and corners with 11 Ca (Ca–P–Ca 96 to 143°) and 4 Zn. Through its 4 P, Zn shares edges with 7 Ca, and corners with 6 Ca and 4 Zn (Zn–P–Zn 115 to 124°).", "Learned potentials relaxed some other structures of this formula and put them higher, and DFT didn't calculate them. The nearest is in space group P3m1, and is estimated to lie about 110 meV per atom higher.", "The relaxed crystal is itself among the listed phases, one built by analogy with a form of Ca₂CdP₂.", "No moments survive from a start with parallel spins.", "The band gap is indirect, from Γ to the zone-boundary point k = (0, 1, 0). The least direct gap lies at a point near k = (0, 0.5, 0). Here k is in the reciprocal axes of the conventional cell."]}, "run_times": {"relaxation_and_ground_state": ["r²SCAN single point, 2 runs (10 atoms): 17 s (162 k-points) and 18 s (48 k-points, spin-polarised) on 4 vCPUs (AMD EPYC).", "r²SCAN relaxation (10 atoms, 48 k-points, 4 steps): 16 s on 4 vCPUs (AMD EPYC).", "r²SCAN single point with band energies, 2 runs (10 atoms, 48 k-points): 13 s (bands at 16 k-points) and 16 s (bands at 72 k-points) on 4 vCPUs (AMD EPYC).", "Together these used 5.3 vCPU-minutes."]}}